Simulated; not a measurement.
{"formula": "Cs2Ca(TeO3)2", "space_group": "R-3m", "property": "spin–orbit splittings at the band edges", "method": {"name": "r²SCAN with spin–orbit coupling", "program": "dft", "known_error": "In our tests on 11 semiconductors with no atom heavier than tellurium, r²SCAN's split-off energies were typically 5% under the measured ones (in Carrier and Wei, arXiv:cond-mat/0403409), while its gaps are usually too narrow, and its spin splittings have had only one test against measurement (Sakano et al., arXiv:1205.3005)."}, "notes": ["The bands, and so the gap, were made self-consistent with spin–orbit coupling, with no atom moved.", "The crystal has an inversion, which with time reversal keeps every level twofold, so no band's spins are split.", "Coordinates of k are in the reciprocal axes of the conventional cell.", "The remaining notes are on the crystal's structure and ground state.", "The gap in r²SCAN is typically 20 to 30% too narrow, by our tests."], "structure": {"cell": {"a": 6.153, "c": 21.016}, "sites": [["Cs", "6c", 0, 0, 0.1907], ["Ca", "3a", 0, 0, 0], ["Te", "6c", 0, 0, 0.3669], ["O", "18h", 0.1581, 0.8419, 0.5951]], "relaxed_in": "r²SCAN", "starting_structure": "a calculated one, made by putting other elements into a structure from the Materials Project or the Crystallography Open Database and relaxing it with the learned potential PET-OMat"}, "values": {"r²SCAN_gap_without_the_coupling_eV": 4.15, "r²SCAN_gap_with_the_coupling_eV": 4.13, "valence_top_at": "zone-boundary point k = (0, 0, 1.5)", "conduction_bottom_at": "near k = (0.29, 0.29, 0)", "valence_spin_splitting_meV": 0, "valence_spin_splitting_coefficient_α_eV_Å": 0, "conduction_spin_splitting_meV": 0, "conduction_spin_splitting_coefficient_α_eV_Å": 0}, "ground_state": {"method": "r²SCAN", "program": "dft", "energy_above_hull_meV_per_atom": 7, "magnetic_order": "none"}, "notes_on_the_results": {"notes": ["Without the coupling, neither edge is a threefold level that lies clear of the other bands, so no split-off energy is given."]}, "run_times": {"this_property": ["r²SCAN+SOC single point with band energies (11 atoms, 50 k-points, with a search for the band edges over many further k-points): 14 s on 16 vCPUs (Intel Xeon)."]}}